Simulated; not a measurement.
{"formula": "Sr2SnS3F2", "space_group": "Pnma", "property": "relaxed structure and ground state", "method": {"name": "MS2", "program": "VASP 6.6.1", "in_general": "The crystal is relaxed with density functional theory in VASP, a plane-wave PAW code, using MS2, a meta-GGA functional, with spin. DFT starts from a learned potential's guess (PET-MAD or PET-OMat) where that lies near the starting structure, and from the starting structure too where the guess goes far. A few collinear magnetic orders are tried wherever a moment survives, and the relaxation keeps the starting symmetry unless such an order lowers it. All this is at 0 K, for perfectly ordered crystals, without zero-point energy, spin–orbit coupling, a Hubbard U or long-range dispersion forces. VASP gives the energies, forces and stresses, and our own optimiser moves the atoms and the cell, with the stress corrected for the finite cutoff. In our tests, runs on one structure settled in states up to 0.17 eV per atom apart, and volumes were up to 8% too small."}, "values": {"volume_Å3_per_atom": 20.89, "density_g_per_cm3": 4.25, "formation_energy_eV_per_atom": -2.259, "band_gap_eV": 2.51, "least_direct_gap_eV": 2.51, "magnetic_order": "none"}, "structure": {"cell": {"a": 5.939, "b": 18.935, "c": 5.946}, "sites": [["Sr", "8d", 0.247, 0.0734, -0.0028], ["Sn", "4c", 0.3441, 0.25, 0.5724], ["S", "4c", 0.2541, 0.25, -0.0215], ["S", "8d", 0.256, 0.6326, -0.0123], ["F", "8d", 0.0009, 0.4996, 0.2526]], "relaxed_in": "MS2", "starting_structure": "a measured one from the Crystallography Open Database", "before_relaxation": {"space_group": "Pnma", "cell": {"a": 5.936, "b": 18.842, "c": 5.949}, "sites": [["Sr", "8d", 0.247, 0.0736, 0.002], ["Sn", "4c", 0.335, 0.25, 0.553], ["S", "4c", 0.245, 0.25, 0.001], ["S", "8d", 0.246, 0.6338, 0.006], ["F", "8d", 0.027, 0.503, 0.232]]}}, "measured": ["Measured at an unlisted temperature: a = 5.936 Å, b = 18.842 Å and c = 5.949 Å (Inorganic Chemistry 45, 917, 2006; COD 4343867). The relaxed volume is 0.5% larger. In the measured cell, the relaxed fractional coordinates put every atom within 0.21 Å of its measured place."], "notes_on_the_results": {"notes": ["Relaxed Sr₂SnS₃F₂: space group Pnma, 32 atoms in the primitive cell, 20.89 Å³ per atom, 4.25 g/cm³", "Neighbours: Sr has 4 F (1 at 2.51, 2 at 2.52 and 1 at 2.53 Å) and 5 S at 3.12 to 3.35 Å [1 more S at 3.90 Å]. Sn has 4 S (2 at 2.36, 1 at 2.45 and 1 at 2.47 Å) [SnS₄, with angles of 99, 103, 110 and 141°]. S1 has 2 Sn at 2.45 and 2.47 Å (95° apart) and 2 Sr at 3.35 Å. S2 has 1 Sn at 2.36 Å and 4 Sr at 3.12 to 3.23 Å. F has 4 Sr (1 at 2.51, 2 at 2.52 and 1 at 2.53 Å). The shortest Sn–Sn distance is 3.64 Å.", "DFT ends in this structure both from the starting structure and from a learned potential's guess.", "Formation energy: −2.259 eV per atom, from fcc Sr (space group Fm-3m), white Sn (space group I4_1/amd; MS2 puts this form 43 meV per atom lower than grey Sn), orthorhombic S₈ (space group Fddd) and F₂ molecules.", "Magnetism: no moments survive from a start with parallel spins.", "Band gap (MS2): 2.51 eV, direct, at Γ."]}, "run_times": {"this_calculation": ["The learned potential PET-MAD, first guess at the structure, which DFT may not use (32 atoms): 13 s on 4 vCPUs (Intel Xeon).", "VASP, MS2 single point, 2 runs (32 atoms, 9 k-points, spin-polarised, light settings): 13 to 18 min each on 4 vCPUs.", "VASP, MS2 single point (32 atoms, 32 k-points): 12 min on 16 vCPUs (AMD EPYC).", "The learned potential PET-OMat, finite-difference Hessian to precondition DFT's relaxation, 2 runs (32 atoms): 12 to 13 s each on 4 vCPUs (AMD EPYC).", "VASP, MS2 relaxation, 2 runs (32 atoms, 9 k-points): 22 min (4 steps) and 34 min (11 steps) on 16 vCPUs.", "VASP, MS2 single point with band energies (32 atoms, 16 k-points, bands at 52 k-points): 45 min on 16 vCPUs (AMD EPYC).", "Together these used 32 vCPU-hours."]}}